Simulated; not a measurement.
{"formula": "FeAl2S4", "space_group": "I-42m", "property": "refractive index and optical absorption", "method": {"name": "r²SCAN by independent particles, moved to HSE06's gap, without excitons, local fields, phonons or spin–orbit coupling", "program": "dft", "known_error": "We have no test on magnets, and in our tests on 54 other crystals with direct gaps over 1.2 eV, it missed the refractive index measured below the gap by 3% on average."}, "notes": ["HSE06 can open a false gap in a magnetic chalcogenide, pnictide or intermetallic compound of V, Cr, Fe, Co or Ni that is really a metal, or make a real gap far too wide: in one of our tests three times the measured one.", "The onsets share the error of HSE06's gap. In our tests on 44 magnetic insulators of 3d metals, HSE06 missed the measured gap, mostly an edge of absorption, by 0.7 eV on average, and was usually too wide.", "The remaining notes are on the crystal's structure and ground state.", "r²SCAN can choose the wrong magnetic order, or give one to a crystal that really has none."], "caution": "Some of these results are doubtful; see the notes after them.", "structure": {"cell": {"a": 5.166, "c": 10.981}, "sites": [["Fe", "2a", 0, 0, 0], ["Al", "4d", 0, 0.5, 0.25], ["S", "8i", 0.245, 0.245, 0.3726]], "relaxed_in": "r²SCAN", "starting_structure": "a calculated one from the Alexandria database"}, "values": {"refractive_index_at_long_wavelengths": 2.08, "electronic_permittivity": 4.34, "refractive_index_at_589_nm": 2.14, "refractive_index_at_589_nm_by_polarisation": {"across c": 2.13, "along c": 2.16}, "birefringence_at_long_wavelengths": 0.031, "birefringence_at_589_nm": 0.034, "abbe_number": 27, "onset_of_direct_absorption_at_1_per_μm_eV": 3.5, "onset_above_band_gap_eV": 0.18, "onset_of_direct_absorption_at_10_per_μm_eV": 3.9, "direct_absorption_at_589_nm_per_μm": 0, "efficiency_of_an_ideal_solar_cell_0.5_μm_thick_by_direct_absorption_percent": 0.9}, "ground_state": {"method": "r²SCAN", "program": "dft", "energy_above_hull_meV_per_atom": 0, "magnetic_order": "antiferromagnetic"}, "notes_on_the_results": {"notes": ["Every transition is moved up by 2.37 eV, which makes the least direct gap 3.44 eV, as in HSE06. The band gap in HSE06 is 3.32 eV, and without phonons nothing is absorbed between the two.", "The transition across r²SCAN's least direct gap is forbidden or nearly so: its Kane energy 2|p|²/m is under 0.01 eV. The first transition at that point whose mean Kane energy is 1 eV or more lies 2.67 eV higher.", "Some polarisation reaches 1 per μm at 3.46 eV, and at 3.85 eV all of them do, a spread of 0.39 eV. By axis, it is first reached at 3.48 eV across c and 3.81 eV along c. In between, the strongest absorption falls back to 0.08 per μm, at 3.76 eV.", "Up to 10 eV, the mean ε₂, smoothed by 0.1 eV, has peaks of 0.84 at 3.9 eV, 1.7 at 5.1 eV, 2.4 at 6.0 eV and 9.6 at 9.1 eV.", "The shift exceeds the gap that it corrects, so the strength of the absorption near the edge is uncertain. Where that absorption is strong, the index is uncertain too, even at long wavelengths. In a magnet one shift for all transitions is crude, and those within an ion's own shell, which colour many such crystals, are missing.", "The order of its spins splits polarisations that the given structure makes alike, so the spread of the onsets is unsure, and the birefringence may owe something to that order.", "The remaining notes are on the crystal's structure and ground state.", "Without a U, the gap in r²SCAN of a compound with moments on an open d shell can be several times too narrow."]}, "run_times": {"this_property": ["HSE06 single point with band energies (14 atoms, 30 k-points, bands at 5 k-points, spin-polarised): 21 s on 16 vCPUs (AMD EPYC).", "r²SCAN single point with independent-particle optics (14 atoms, 128 k-points, 64-point k-mesh for the optics, 112 bands, k·p interpolation between the k-points, spin-polarised): 50 s on 16 vCPUs (AMD EPYC).", "r²SCAN single point with independent-particle optics (14 atoms, 128 k-points, 1 k-point for the optics, 31 empty bands, spin-polarised): 25 s on 16 vCPUs (AMD EPYC).", "Together these used 26 vCPU-minutes."]}}